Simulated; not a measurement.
{"formula": "C12H32Se2Si4", "space_group": "P-1", "property": "spin–orbit splittings at the band edges", "method": {"name": "r²SCAN with spin–orbit coupling", "program": "dft", "known_error": "In our tests on 11 semiconductors with no atom heavier than tellurium, r²SCAN's split-off energies were typically 5% under the measured ones (in Carrier and Wei, arXiv:cond-mat/0403409), while its gaps are usually too narrow, and its spin splittings have had only one test against measurement (Sakano et al., arXiv:1205.3005)."}, "notes": ["The bands, and so the gap, were made self-consistent with spin–orbit coupling, with no atom moved.", "The crystal has an inversion, which with time reversal keeps every level twofold, so no band's spins are split.", "Coordinates of k are in the reciprocal axes of the conventional cell.", "The remaining notes are on the crystal's structure and ground state.", "In a crystal of molecules, the gap in r²SCAN+rVV10 was typically 35 to 45% narrower than by G₀W₀ in our tests."], "values": {"r²SCAN_gap_without_the_coupling_eV": 3.76, "r²SCAN_gap_with_the_coupling_eV": 3.76, "valence_top_at": "zone-boundary point k = (0, 0.5, −0.5)", "conduction_bottom_at": "zone-boundary point k = (0.5, 0, 0)", "valence_spin_splitting_meV": 0, "valence_spin_splitting_coefficient_α_eV_Å": 0, "conduction_spin_splitting_meV": 0, "conduction_spin_splitting_coefficient_α_eV_Å": 0}, "structure": {"cell": {"a": 6.082, "b": 7.926, "c": 11.332, "alpha": 103.24, "beta": 95.37, "gamma": 106.63}, "sites": [["Si", "2i", 0.1194, 0.3813, 0.2169], ["Si", "2i", 0.1561, 0.1433, 0.3005], ["C", "2i", 0.0097, 0.539, 0.3294], ["C", "2i", 0.099, 0.7155, 0.931], ["C", "2i", 0.1219, 0.9686, 0.6487], ["C", "2i", 0.2303, 0.9642, 0.1844], ["C", "2i", 0.397, 0.2373, 0.4378], ["C", "2i", 0.4056, 0.5167, 0.1853], ["H", "2i", 0.0135, 0.3519, 0.7096], ["H", "2i", 0.1089, 0.0851, 0.6157], ["H", "2i", 0.1583, 0.5331, 0.6504], ["H", "2i", 0.1324, 0.5999, 0.416], ["H", "2i", 0.1586, 0.8724, 0.5733], ["H", "2i", 0.1735, 0.6126, 0.9505], ["H", "2i", 0.2384, 0.8349, 0.9256], ["H", "2i", 0.2713, 0.018, 0.7233], ["H", "2i", 0.3115, 0.883, 0.2289], ["H", "2i", 0.3492, 0.0288, 0.1292], ["H", "2i", 0.3598, 0.3394, 0.5089], ["H", "2i", 0.3814, 0.6149, 0.1355], ["H", "2i", 0.4192, 0.1294, 0.4783], ["H", "2i", 0.4376, 0.697, 0.5879], ["H", "2i", 0.4902, 0.4303, 0.1297], ["H", "2i", 0.4731, 0.406, 0.7292], ["Se", "2i", 0.0498, 0.2002, 0.9311]], "relaxed_in": "r²SCAN+rVV10", "starting_structure": "a measured one from the Crystallography Open Database"}, "ground_state": {"method": "r²SCAN+rVV10", "program": "dft", "energy_above_hull_meV_per_atom": 115, "magnetic_order": "none"}, "notes_on_the_results": {"notes": ["Without the coupling, neither edge is a threefold level that lies clear of the other bands, so no split-off energy is given."]}, "run_times": {"this_property": ["r²SCAN single point, 2 runs (50 atoms): 8 s (24 k-points) and 13 s (90 k-points) on 16 vCPUs (AMD EPYC).", "r²SCAN single point with band energies, 3 runs (50 atoms, 24 k-points): from 11 s (bands at 30 k-points) to 17 s (bands at 88 k-points) on 16 vCPUs (AMD EPYC), summing to 44 s.", "r²SCAN+SOC single point with band energies (50 atoms, 24 k-points, with a search for the band edges over many further k-points): 24 s on 16 vCPUs (AMD EPYC).", "Together these used 24 vCPU-minutes."]}}